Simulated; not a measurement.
{"formula": "BaCaRu2Ge2", "space_group": "P4mm", "property": "orbital make-up of the electronic states", "method": {"name": "r²SCAN, with Löwdin's projections of the states", "program": "our DFT code", "known_error": "In our tests on 61 crystals, our DFT code and VASP agreed within 0.05 eV on a centre and 1 point on a share nine times in ten, but another choice of orbitals often changes a share by 10 to 60% of itself, and typically moves a centre by 0.1 eV, or by 0.3 for an early metal's d and 0.7 for a metal's p."}, "notes": ["Our DFT code projects the states on free atoms' orbitals, made orthogonal by Löwdin's method, and our own script averages over energy, so counts and shares are approximate.", "A shell's centre is the mean energy of the middle 80% of its filled states, over all its element's atoms, and its marks are the means around their 10% and 90% points. Its count includes its share of the bonds, so a formally empty shell has one too.", "Energies are from the Fermi level, and states are counted down to −12 eV, or −17 for Ba 5p, Ge 4s and Ge 4p. A shell may have gaps between its marks, so its centre is a mean and needn't be a level. Weight in a distant band can pull a mark far out, and the centre too.", "Densities of states are of both spins, and are converged to about 5%, except beside narrow peaks and in dips. Those at the Fermi level are averaged over about 0.1 eV, so beside a steep edge they take in its tail.", "The rest of the states lies in shells that aren't named, such as most elements' outer s, or in no orbital, as between the atoms. Most metals' empty p shells aren't projected on, so their neighbours' counts and shares take in part of that weight.", "The empty d shells of Ba and Ca are projected on for the shares, and not for the counts.", "The d shells of Ba and Ca are wide enough to take in part of the neighbours' states, so their weight at the Fermi level can be too high.", "These states are calculated without spin–orbit coupling, which would split Ba 5p."], "structure": {"cell": {"a": 4.379, "c": 7.388}, "sites": [["Ba", "1a", 0, 0, 0], ["Ca", "1b", 0.5, 0.5, 0.388], ["Ru", "2c", 0.5, 0, 0.6609], ["Ge", "1a", 0, 0, 0.507], ["Ge", "1b", 0.5, 0.5, 0.8218]], "relaxed_in": "r²SCAN", "starting_structure": "a calculated one from the Open Quantum Materials Database"}, "values": {"filled_shells": {"Ba 5p": {"electrons_per_atom": 5.9, "centre_eV": -13.71, "lower_mark_eV": -13.9, "upper_mark_eV": -13.1}, "Ru 4d": {"electrons_per_atom": 7.7, "centre_eV": -2.03, "lower_mark_eV": -4.2, "upper_mark_eV": -0.6}, "Ge 4s": {"electrons_per_atom": 1.5, "centre_eV": -8.79, "lower_mark_eV": -9.5, "upper_mark_eV": -5.2}, "Ge 4p": {"electrons_per_atom": 3.1, "centre_eV": -2.89, "lower_mark_eV": -4.4, "upper_mark_eV": -0.8}}, "states_at_the_fermi_level_per_eV_per_atom": 0.43, "mean_states_per_eV_per_atom_in_ranges_from_the_fermi_level": {"−1.5 to 0 eV": 0.97, "−0.3 to 0 eV": 0.47, "0 to 0.3 eV": 0.34, "0 to 1.5 eV": 0.53}, "shares_at_the_fermi_level_percent": {"Ru 4d": 38, "Ba 5d": 22, "Ge 4p": 19, "Ca 3d": 7, "Ge 4s": 2, "the rest": 13}, "states_at_the_fermi_level_per_eV_per_atom_of_its_element": {"Ba 5d": 0.56, "Ca 3d": 0.18, "Ru 4d": 0.49, "Ge 4s": 0.019, "Ge 4p": 0.24}}, "ground_state": {"method": "r²SCAN", "program": "our DFT code", "energy_above_hull_meV_per_atom": 21, "magnetic_order": "none"}, "notes_on_the_results": {"notes": ["Within 1.5 eV of the Fermi level the density of states, per eV and atom and averaged over about 0.1 eV, is highest (1.61) at −0.80 eV. It stays above half of that from −0.97 to −0.48 eV. Within 1.5 eV of the Fermi level it is lowest (0.31) at +0.25 eV."]}, "run_times": {"this_property": ["Our DFT code, r²SCAN single point with density of states, 2 runs (6 atoms, 320 k-points, 2,025-point k-mesh for the density of states): 54 s each on 4 vCPUs (AMD EPYC).", "Of these, the runs added for the analysis of the shells (methods run: r²SCAN) used 3.6 vCPU-minutes.", "Of these, the runs added for the analysis of the Fermi level (methods run: r²SCAN) used 3.6 vCPU-minutes.", "A calculation may also rest on runs that weren't added for it."]}}